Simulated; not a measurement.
{"formula": "CsRbAg2HfSe4", "space_group": "P2", "property": "orbital make-up of the electronic states", "method": {"name": "r²SCAN+rVV10, with Löwdin's projections of the states", "program": "our DFT code", "known_error": "In our tests on 61 crystals, our DFT code and VASP agreed within 0.05 eV on a centre and 1 point on a share nine times in ten, but another choice of orbitals often changes a share by 10 to 60% of itself, and typically moves a centre by 0.1 eV, or by 0.3 for an early metal's d and 0.7 for a metal's p."}, "notes": ["Our DFT code projects the states on free atoms' orbitals, made orthogonal by Löwdin's method, and our own script averages over energy, so counts and shares are approximate.", "A shell's centre is the mean energy of the middle 80% of its filled states, over all its element's atoms, and its marks are the means around their 10% and 90% points. Its count includes its share of the bonds, so a formally empty shell has one too.", "Energies are from the valence-band top, and states are counted down to −12 eV, or −17 for Cs 5p, Rb 4p, Hf 5d and Se 4p. A shell may have gaps between its marks, so its centre is a mean and needn't be a level. Weight in a distant band can pull a mark far out, and the centre too.", "The shares of the highest filled and the lowest empty state are means over any states that are degenerate with them. Those within 0.3 eV can differ, since a flatter band nearby can outweigh that state.", "The empty d shell of Cs isn't projected on, so the other atoms' shares take in part of that weight.", "These states are calculated without spin–orbit coupling, which would split Cs 5p, Hf 5d, Rb 4p and Se 4p.", "The remaining notes are on the crystal's structure and ground state.", "r²SCAN+rVV10 puts Cu's and Ag's filled d levels too high, so such a compound's gap is typically 0.6 to 1.1 eV too narrow, and can close."], "caution": "Some of these results are doubtful; see the notes after them.", "values": {"filled_shells": {"Cs 5p": {"electrons_per_atom": 6.0, "centre_eV": -8.25, "lower_mark_eV": -8.3, "upper_mark_eV": -8.1}, "Rb 4p": {"electrons_per_atom": 6.0, "centre_eV": -11.06, "lower_mark_eV": -11.1, "upper_mark_eV": -11.0}, "Ag 4d": {"electrons_per_atom": 9.8, "centre_eV": -3.5, "lower_mark_eV": -4.3, "upper_mark_eV": -1.5}, "Hf 5d": {"electrons_per_atom": 2.9, "centre_eV": null, "lower_mark_eV": null, "upper_mark_eV": -1.1}, "Se 4p": {"electrons_per_atom": 4.8, "centre_eV": -2.12, "lower_mark_eV": -4.2, "upper_mark_eV": -0.5}}, "shares_within_0.3_eV_of_the_valence_band_top_percent": {"Se 4p": 77, "Ag 4d": 18, "Hf 5d": 2, "the rest": 3}, "shares_within_0.3_eV_of_the_conduction_band_bottom_percent": {"Hf 5d": 22, "Se 4p": 11, "Ag 4d": 1, "the rest": 66}, "shares_of_the_highest_filled_state_percent": {"Se 4p": 76, "Ag 4d": 22, "the rest": 2}, "shares_of_the_lowest_empty_state_percent": {"Se 4p": 8, "Hf 5d": 1, "the rest": 90}}, "structure": {"cell": {"a": 6.241, "b": 6.219, "c": 7.614, "beta": 112.81}, "sites": [["Cs", "1a", 0, 0, 0], ["Rb", "1c", 0.5, 0.4647, 0], ["Ag", "1b", 0, 0.7299, 0.5], ["Ag", "1d", 0.5, 0.2285, 0.5], ["Hf", "1d", 0.5, 0.7276, 0.5], ["Se", "2e", 0.1671, 0.4979, 0.286], ["Se", "2e", 0.3717, 0.9576, 0.715]], "relaxed_in": "r²SCAN+rVV10", "starting_structure": "a calculated one from the Open Quantum Materials Database"}, "ground_state": {"method": "r²SCAN+rVV10", "program": "our DFT code", "energy_above_hull_meV_per_atom": 2, "magnetic_order": "none"}, "notes_on_the_results": {"notes": ["Part of Hf 5d lies far down, among the s bands, which pull its lower mark down to −9.0 eV, and can pull its centre too, which comes out at −2.55 eV, so neither is given as a value.", "The highest energy at which Cs 5p holds most of the states is −8.14 eV, and the next band begins 3.25 eV above that. The highest energy at which Rb 4p holds most of the states is −10.99 eV, and the next band begins 2.65 eV above that.", "The rest of the states lies in shells that aren't named, such as most elements' outer s, or in no orbital, as between the atoms. At the conduction-band bottom it is so large that the named shells are a poor description. Most metals' empty p shells aren't projected on, so their neighbours' counts and shares take in part of that weight."]}, "run_times": {"this_property": ["Our DFT code, r²SCAN+rVV10 single point with density of states (9 atoms, 80 k-points, 720-point k-mesh for the density of states): 64 s on 16 vCPUs (Intel Xeon)."]}}